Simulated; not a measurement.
{"material": "Pm-3m TiIr₃(100) on I4/mmm ZrH₂(101)", "family": "joints between two conductors", "design": {"substrate": "ZrH2", "film": "TiIr3", "fit": 1}, "method": "One abrupt interface between two stoichiometric slabs in vacuum, at 0 K, with the film strained to the substrate. Indices are on the axes of each space group's standard setting. Each crystal was relaxed beforehand in r²SCAN+rVV10 in VASP. The learned potential PET-MAD ranked its faces and endings, and with D3 chose the arrangement, and but for magnetic metals and some other magnets set the film's thinning and inner displacements and each slab's far face, which DFT holds as they are. r²SCAN+rVV10 in our DFT code (PAW, 480 eV, dipole correction) relaxed up to 6 Å on each side of the interface, and the same atoms of each slab alone, for up to three pairs of endings. The values are those of the pair with the highest work of separation less the cost of its two cuts, which is the potential's less what the bare slabs gain in DFT.", "check_against_measurements": {"summary": "The works were compared with published values for 30 pairs. The 6 pairs of solid elements, whose values rest on estimated surface energies, were 0.27 J/m² off (root mean square), but the 24 of a metal on a carbide, nitride or boride, mostly measured as liquid drops and then raised by 28% (the median by which the solid metals' calculated surface energies exceed their liquids' measured surface tensions), were 1.3 J/m² too high on average, and their differences hardly beat predicting none (1.15 against 1.26 J/m²). The work functions of 41 faces, nearly all of elements, were 0.31 eV off, and 0.11 eV too low on average. Works between other compounds, and the distance, are unchecked. About a fifth of the library was added after this comparison: most of its magnets, ordered alloys and semimetals, every crystal of over 24 atoms, and those with Pr, Nd or a noble gas.", "properties": {"work of separation": {"bar": "missed, with an error in a change of 1.18 J/m², against a bar of 0.45 and 1.44 for predicting no change", "least_change_taken_as_resolved": "1.45 J/m²"}, "contact potential": {"bar": "missed, with an error in a change of 0.41 eV, against a bar of 0.30 and 0.82 for predicting no change", "least_change_taken_as_resolved": "0.45 eV"}}}, "warnings": ["Nothing tests how far the two crystals would react in time, or whether this interface could be grown. Other faces, endings or oxygen contents can give very different values."], "substrate": {"formula": "ZrH2", "space_group": "I4/mmm", "lattice_lengths_A": [3.508, 3.508, 4.443], "face": "(101)", "cells_in_the_ending": 1, "outer_planes_before_relaxing": "H, Zr at 0.7 Å, H at 1.4 Å, H at 2.8 Å", "on_the_relaxed_bare_face": "each element's outermost atom lies at a depth of 0.0 Å for H and 0.9 Å for Zr", "bare_work_function_eV": 3.81}, "film": {"formula": "TiIr3", "space_group": "Pm-3m", "lattice_lengths_A": [3.841, 3.841, 3.841], "face": "(100)", "cells_in_the_ending": 1, "outer_planes_before_relaxing": "Ir₂, TiIr at 1.9 Å", "on_the_relaxed_bare_face": "each element's outermost atom lies at a depth of 0.0 Å for Ir and 1.8 Å for Ti", "note": "The lattice lengths are the unstrained crystal's, and the bare levels the strained film's.", "bare_work_function_eV": 5.19}, "fit": "4 cells of TiIr₃(100) on 6 of ZrH₂(101), with [011] along [10-1], in 59.6 Å² and 120 atoms; the film is strained by +4.2% and −3.1% in the plane and −0.3% along its normal", "values": {"work_of_separation_J_per_m2": 4.35, "shortest_distance_across_A": 1.79, "contact_potential_eV": 1.38}, "standard_errors": {}, "definitions": {"work_of_separation_J_per_m2": "The energy to part the interface into two relaxed slabs, with the film still strained.", "shortest_distance_across_A": "The shortest distance between an atom of the substrate and one of the film.", "contact_potential_eV": "The film's work function less the substrate's, on the bare faces that join."}, "search": ["the learned potential PET-MAD, with D3's dispersion, relaxed 32 placings of 2 pairs of endings, and has a work of separation of 4.23 J/m² for this one", "ZrH₂ ends, before relaxing and in one cell of its face, in H, Zr at 0.7 Å, H at 1.4 Å, H at 2.8 Å", "TiIr₃ ends, before relaxing and in one cell of its face, in Ir₂, TiIr at 1.9 Å"], "other_endings": ["in the same DFT with TiIr₃ ending in TiIr, Ir₂ at 1.9 Å, which ranks 0.17 J/m² behind: contact potential +1.28 eV and work of separation 4.14 J/m², with a bare work function of 5.09 eV for TiIr₃ and Ir–H nearest across (its joined cell's furthest atom, of H, moved 0.37 Å)"], "bonding": "shortest distance across 1.79 Å (Ir–H, the film's atom first); contacts within 1.17 times their covalent radii and 0.7 Å of both atoms' shortest: Ir–H 6.7 per nm² at 1.79–1.81 Å, Ir–Zr 13.4 per nm² at 2.74–2.93 Å", "structure": {"cell_A": [[-4.812, 2.982, 0.0], [-5.543, -8.946, 0.0], [0.0, 0.0, 34.56]], "symbols": "H Zr H H Zr H H Zr H H Zr H H Zr H H Zr H H Zr H H Zr H H Zr H H Zr H H Zr H H Zr H H Zr H H Zr H H Zr H H Zr H H Zr H H Zr H H Zr H H Zr H H Zr H H Zr H H Zr H H Zr H Ti Ir Ir Ir Ti Ir Ir Ir Ti Ir Ir Ir Ti Ir Ir Ir Ti Ir Ir Ir Ti Ir Ir Ir Ti Ir Ir Ir Ti Ir Ir Ir Ti Ir Ir Ir Ti Ir Ir Ir Ti Ir Ir Ir Ti Ir Ir Ir", "substrate_atoms": 72, "positions_from_the_learned_potential_A": [[-6.1, -4.48, 6.76], [-7.73, -3.47, 7.63], [-4.6, -5.41, 8.29], [-7.95, -3.33, 9.66], [-4.82, -5.27, 10.41], [-6.48, -4.24, 11.1], [-4.95, -5.18, 12.49], [-6.61, -4.15, 13.16], [-8.24, -3.12, 13.88], [-6.62, -4.14, 15.23], [-6.74, -6.1, 15.98], [-5.06, -5.07, 16.54], [-7.58, -1.49, 6.76], [-4.4, -3.47, 7.63], [-6.08, -2.43, 8.29], [-4.62, -3.33, 9.66], [-6.3, -2.29, 10.41], [-3.15, -4.24, 11.1], [-6.44, -2.2, 12.49], [-3.3, -4.15, 13.17], [-4.94, -3.13, 13.93], [-3.34, -4.1, 15.24], [-8.27, -3.17, 16.02], [-6.63, -2.06, 16.21], [-4.25, -1.49, 6.76], [-5.88, -0.49, 7.63], [-2.75, -2.43, 8.29], [-6.11, -0.35, 9.66], [-2.97, -2.29, 10.41], [-4.63, -1.26, 11.1], [-3.11, -2.2, 12.49], [-4.77, -1.18, 13.16], [-6.41, -0.17, 13.88], [-4.77, -1.16, 15.23], [-4.99, -3.08, 16.13], [-3.24, -2.13, 16.54], [-5.73, 1.49, 6.76], [-2.55, -0.49, 7.63], [-4.23, 0.55, 8.29], [-2.78, -0.35, 9.66], [-4.45, 0.69, 10.41], [-1.3, -1.26, 11.1], [-4.59, 0.78, 12.48], [-1.43, -1.18, 13.15], [-3.06, -0.15, 13.85], [-1.44, -1.15, 15.21], [-6.37, -0.11, 16.01], [-4.65, 0.93, 16.56], [-7.94, -7.46, 6.76], [-4.03, 2.5, 7.63], [-0.9, 0.55, 8.29], [-4.26, 2.63, 9.66], [-1.12, 0.69, 10.41], [-2.78, 1.72, 11.1], [-6.8, -8.16, 12.48], [-8.46, -7.13, 13.15], [-10.1, -6.12, 13.87], [-8.5, -7.1, 15.21], [-3.07, -0.17, 15.98], [-6.97, -8.04, 16.32], [-9.43, -4.48, 6.76], [-6.25, -6.45, 7.63], [-7.93, -5.41, 8.29], [-6.47, -6.31, 9.66], [-8.15, -5.27, 10.41], [-5.0, -7.22, 11.1], [-8.28, -5.18, 12.48], [-5.12, -7.14, 13.15], [-6.77, -6.13, 13.85], [-5.14, -7.13, 15.21], [-10.16, -6.07, 16.01], [-8.43, -5.18, 16.56], [-8.76, -3.84, 27.69], [-6.35, -5.33, 27.8], [-4.45, -4.96, 25.91], [-5.84, -7.19, 25.91], [-8.76, -3.84, 23.93], [-6.35, -5.33, 24.0], [-4.46, -4.95, 22.07], [-5.84, -7.19, 22.07], [-8.78, -3.84, 20.17], [-6.36, -5.33, 20.13], [-4.47, -4.94, 18.26], [-5.81, -7.22, 18.31], [-5.99, 0.63, 27.69], [-3.58, -0.86, 27.8], [-1.68, -0.49, 25.91], [-3.07, -2.72, 25.91], [-5.99, 0.63, 23.93], [-3.58, -0.86, 24.0], [-1.68, -0.48, 22.07], [-3.08, -2.72, 22.07], [-6.0, 0.65, 20.17], [-3.58, -0.86, 20.13], [-1.64, -0.5, 18.32], [-3.09, -2.72, 18.26], [-7.74, -7.57, 27.69], [-10.14, -6.08, 27.8], [-8.25, -5.71, 25.91], [-4.09, 1.01, 25.91], [-7.74, -7.57, 23.93], [-10.15, -6.08, 24.0], [-8.24, -5.7, 22.08], [-4.09, 1.0, 22.08], [-7.75, -7.56, 20.09], [-10.11, -6.1, 20.17], [-8.27, -5.67, 18.27], [-4.13, 1.01, 18.27], [-4.97, -3.09, 27.69], [-7.37, -1.61, 27.8], [-5.47, -1.23, 25.91], [-6.86, -3.47, 25.91], [-4.97, -3.09, 23.93], [-7.37, -1.61, 24.0], [-5.48, -1.23, 22.06], [-6.87, -3.46, 22.06], [-4.95, -3.1, 20.21], [-7.4, -1.59, 20.1], [-5.46, -1.26, 18.31], [-6.83, -3.47, 18.31]], "relaxed_positions_A": [[-6.1, -4.48, 6.76], [-7.73, -3.47, 7.63], [-4.6, -5.41, 8.29], [-7.95, -3.33, 9.66], [-4.82, -5.27, 10.41], [-6.48, -4.24, 11.1], [-4.98, -5.17, 12.48], [-6.65, -4.13, 13.18], [-8.27, -3.09, 13.91], [-6.66, -4.13, 15.24], [-6.8, -6.07, 16.0], [-5.12, -5.05, 16.62], [-7.58, -1.49, 6.76], [-4.4, -3.47, 7.63], [-6.08, -2.43, 8.29], [-4.62, -3.33, 9.66], [-6.3, -2.29, 10.41], [-3.15, -4.24, 11.1], [-6.47, -2.18, 12.5], [-3.35, -4.11, 13.18], [-4.98, -3.1, 13.95], [-3.4, -4.08, 15.27], [-8.32, -3.14, 16.06], [-6.67, -2.05, 15.95], [-4.25, -1.49, 6.76], [-5.88, -0.49, 7.63], [-2.75, -2.43, 8.29], [-6.11, -0.35, 9.66], [-2.97, -2.29, 10.41], [-4.63, -1.26, 11.1], [-3.13, -2.18, 12.48], [-4.81, -1.15, 13.18], [-6.45, -0.16, 13.91], [-4.81, -1.14, 15.24], [-5.05, -3.05, 16.17], [-3.29, -2.1, 16.62], [-5.73, 1.49, 6.76], [-2.55, -0.49, 7.63], [-4.23, 0.55, 8.29], [-2.78, -0.35, 9.66], [-4.45, 0.69, 10.41], [-1.3, -1.26, 11.1], [-4.62, 0.79, 12.48], [-1.48, -1.15, 13.18], [-3.1, -0.12, 13.87], [-1.48, -1.14, 15.22], [-6.42, -0.09, 16.06], [-4.7, 0.96, 16.6], [-7.94, -7.46, 6.76], [-4.03, 2.5, 7.63], [-0.9, 0.55, 8.29], [-4.26, 2.63, 9.66], [-1.12, 0.69, 10.41], [-2.78, 1.72, 11.1], [-6.82, -8.15, 12.48], [-8.51, -7.11, 13.16], [-10.14, -6.09, 13.89], [-8.55, -7.07, 15.22], [-3.13, -0.15, 16.0], [-7.04, -8.01, 16.32], [-9.43, -4.48, 6.76], [-6.25, -6.45, 7.63], [-7.93, -5.41, 8.29], [-6.47, -6.31, 9.66], [-8.15, -5.27, 10.41], [-5.0, -7.22, 11.1], [-8.3, -5.16, 12.48], [-5.17, -7.11, 13.18], [-6.81, -6.11, 13.87], [-5.18, -7.1, 15.22], [-10.23, -6.04, 16.02], [-8.49, -5.15, 16.6], [-8.74, -3.85, 27.74], [-6.34, -5.34, 27.84], [-4.44, -4.97, 25.96], [-5.83, -7.2, 25.96], [-8.75, -3.85, 23.97], [-6.34, -5.34, 24.04], [-4.45, -4.96, 22.11], [-5.83, -7.2, 22.11], [-8.77, -3.86, 20.21], [-6.36, -5.34, 20.15], [-4.44, -4.94, 18.3], [-5.78, -7.23, 18.32], [-5.97, 0.62, 27.74], [-3.56, -0.87, 27.84], [-1.67, -0.5, 25.96], [-3.06, -2.73, 25.96], [-5.98, 0.62, 23.97], [-3.57, -0.87, 24.04], [-1.67, -0.5, 22.11], [-3.06, -2.73, 22.11], [-5.98, 0.65, 20.21], [-3.58, -0.85, 20.15], [-1.63, -0.52, 18.32], [-3.08, -2.75, 18.3], [-7.72, -7.58, 27.74], [-10.13, -6.09, 27.84], [-8.23, -5.72, 25.96], [-4.08, 1.0, 25.96], [-7.73, -7.58, 23.97], [-10.13, -6.09, 24.04], [-8.23, -5.71, 22.12], [-4.08, 0.99, 22.12], [-7.72, -7.58, 20.15], [-10.11, -6.1, 20.21], [-8.23, -5.7, 18.28], [-4.09, 0.99, 18.28], [-4.95, -3.1, 27.74], [-7.36, -1.62, 27.84], [-5.46, -1.24, 25.96], [-6.85, -3.48, 25.96], [-4.96, -3.1, 23.97], [-7.36, -1.62, 24.04], [-5.46, -1.24, 22.11], [-6.85, -3.48, 22.11], [-4.94, -3.11, 20.31], [-7.4, -1.59, 20.15], [-5.46, -1.27, 18.34], [-6.82, -3.46, 18.34]], "largest_force_eV_per_A": 0.033}, "run_times": ["structure search with the learned potential PET-MAD and D3 (120 atoms): 149 s on 16 vCPUs (Intel Xeon).", "r²SCAN+rVV10 relaxation of a slab in our DFT code, 5 runs (48 to 120 atoms): 59 to 324 s each on 16 vCPUs (AMD EPYC, Intel Xeon).", "r²SCAN+rVV10 single point of a slab in our DFT code, 5 runs (48 to 120 atoms): 35 to 243 s each on 16 vCPUs (AMD EPYC, Intel Xeon)."]}